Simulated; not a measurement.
{"material": "amorphous Si₂₉In₂₀Te₅₁", "nominal_atomic_percent": {"In": 20.0, "Si": 29.0, "Te": 51.0}, "how_its_cells_were_made": "A learned potential (a NEP) cooled 6 melts of about 100 atoms (starting temperature 1200 K) at 0.7 K/ps, under 0.3 GPa, and another, PET-MAD, annealed them. VASP, in r²SCAN+rVV10 without spin, then relaxed each glass's atoms and volume at 0 K. The melts were cooled under a load, which was chosen to bring six trial glasses near their measured densities. So fast a quench leaves more disorder than a real glass has, and the composition may really crystallise or unmix.", "cell": "Number 4 of 6. One cell's values scatter about the glass's.", "atoms_in_the_cell": {"In": 20, "Si": 29, "Te": 51}, "structure": {"method": "A learned potential's quench, last relaxed in r²SCAN+rVV10 by our DFT code.", "cubic_cell_side_angstrom": 14.841, "positions_angstrom": {"In": [[8.1, 8.18, 7.99], [7.89, 11.43, 13.49], [11.95, 0.99, 14.07], [10.63, 4.91, 8.5], [13.77, 12.52, 11.9], [4.28, 6.85, 7.09], [0.18, 14.81, 2.56], [4.0, 14.74, 8.32], [14.76, 5.1, 8.24], [6.32, 6.2, 10.97], [0.22, 0.88, 6.51], [0.98, 11.58, 7.03], [8.19, 0.37, 6.44], [2.92, 0.21, 14.61], [0.72, 1.0, 10.61], [12.74, 10.28, 7.03], [6.67, 4.54, 2.62], [11.48, 13.12, 8.23], [10.79, 11.1, 2.64], [5.74, 11.61, 6.04]], "Si": [[1.81, 7.65, 4.23], [1.22, 4.03, 3.17], [7.96, 2.53, 13.25], [10.93, 6.46, 3.65], [12.24, 3.36, 2.57], [2.63, 6.87, 12.99], [2.24, 11.04, 1.67], [6.85, 12.87, 9.81], [14.15, 5.25, 14.72], [14.4, 5.04, 12.31], [9.65, 0.9, 10.23], [2.89, 5.66, 3.61], [9.21, 7.42, 4.93], [1.38, 8.89, 13.35], [14.46, 7.72, 3.36], [6.46, 0.97, 12.31], [4.58, 3.62, 13.95], [13.86, 4.29, 4.07], [2.92, 5.17, 14.59], [13.11, 8.88, 11.28], [14.34, 9.15, 14.77], [13.04, 6.41, 4.65], [7.67, 13.9, 3.17], [7.41, 0.25, 10.27], [14.77, 10.85, 1.48], [8.15, 9.97, 2.38], [1.09, 4.04, 0.79], [8.08, 14.29, 0.84], [13.7, 7.26, 1.13]], "Te": [[9.73, 3.11, 11.56], [6.13, 13.83, 13.97], [3.1, 10.59, 14.19], [6.33, 1.58, 8.42], [6.25, 11.7, 3.2], [13.88, 12.95, 0.56], [11.54, 9.98, 9.76], [4.08, 6.52, 1.53], [4.76, 2.08, 1.06], [4.81, 4.96, 9.05], [9.8, 13.52, 4.37], [5.49, 9.32, 7.77], [12.63, 7.05, 7.05], [6.85, 4.83, 13.65], [8.86, 7.23, 10.5], [2.96, 13.42, 2.15], [13.53, 2.84, 11.35], [10.08, 4.07, 3.68], [10.45, 1.4, 7.87], [11.93, 4.08, 0.11], [6.56, 1.04, 4.23], [10.79, 13.8, 11.2], [1.99, 1.8, 4.04], [13.27, 3.06, 6.2], [12.23, 0.91, 2.62], [12.59, 6.41, 11.15], [14.34, 13.92, 8.87], [8.25, 5.71, 6.53], [4.64, 4.79, 5.17], [1.58, 7.63, 6.73], [7.1, 9.29, 0.15], [7.2, 7.81, 3.47], [4.4, 12.85, 10.33], [2.16, 2.06, 8.35], [4.32, 2.24, 11.85], [0.71, 9.55, 10.99], [7.98, 12.56, 7.52], [1.78, 13.87, 12.31], [7.77, 10.78, 10.83], [3.51, 13.28, 6.01], [4.74, 8.05, 12.36], [1.8, 5.35, 11.16], [3.15, 9.78, 3.73], [14.33, 13.47, 5.04], [13.84, 10.13, 3.75], [11.17, 7.62, 1.4], [9.93, 12.77, 0.09], [12.29, 9.82, 13.48], [8.9, 1.85, 0.67], [0.54, 1.75, 14.77], [9.63, 9.64, 6.07]]}}, "density": {"method": "The volume that VASP's r²SCAN+rVV10 gave after the learned potential's quench.", "known_error": "It was about 4% under the measured density in 32 chalcogenide glasses and films.", "g_per_cm3": 4.89}, "thermal_conductivity": {"method": "Calculated by the harmonic theory of Allen and Feldman, in r²SCAN+rVV10 without spin, by our plane-wave PAW DFT code. That relaxed the cell's atoms again at its volume, to 0.003 eV/Å, and found its force constants by perturbation theory, at 300 eV and Γ. They were interpolated to 4×4×4 wavevectors, with the long-ranged forces of the Born charges. A mode's diffusivity sums its couplings to the others by the heat flux, and we gave that sum's delta function a Gaussian's standard deviation of 0.33 meV, which is four spacings of the lower half of the modes. The modes have Bose–Einstein statistics, and the structure is frozen at every temperature. Anharmonicity, the long free paths of sound waves, any electrons' heat and a film's interfaces are left out.", "known_error": "It usually reads low, and it failed its check on changes. For about 35 chalcogenide glasses and films at room temperature, it gave a median of about 0.75 of the measured value, and 0.6 to 1.15 for eight in ten. Most bulk selenides read about 0.7, as did Ge₂Sb₂Te₅, the best-measured film, while one laboratory's films and two Te-rich glasses mostly read high. It followed the changes among bulk Ge–Ga–Se glasses, but among like tellurides it did worse than assuming none. Other temperatures are unchecked, and many such glasses soften or crystallise below 600 K.", "at_300_k_w_per_m_k": 0.128, "along_x_y_and_z_at_300_k_w_per_m_k": [0.118, 0.127, 0.14], "by_temperature_w_per_m_k": {"100 K": 0.12, "150 K": 0.125, "200 K": 0.127, "250 K": 0.128, "300 K": 0.128, "400 K": 0.129, "500 K": 0.129, "600 K": 0.13}}, "dielectric_response": {"method": "Perturbation theory in r²SCAN+rVV10 by our DFT code, on one shifted k-point, with the ions' part from the harmonic modes at Γ. One soft mode can dominate that part in a cell.", "known_error": "These weren't checked against measurements, and defect levels in a quenched cell's gap can inflate them. In 99 chalcogenide cells the electronic constant was a median 6% above that of a method in VASP, and the static one 9%. In this cell, the program warned that the k-points may be too few for this response.", "electronic_dielectric_constant": 11.8, "static_dielectric_constant": 18.6, "mean_born_charges_e": {"In": 2.63, "Si": 1.11, "Te": -1.66}}, "run_times": ["r²SCAN+rVV10 relaxation, perturbation theory with a field and Allen–Feldman sums in our DFT code (100 atoms): 882 s on 16 vCPUs (AMD EPYC)."]}